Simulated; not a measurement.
{"formula": "NaCaTmBr6", "space_group": "P-31c", "property": "band gap", "method": {"name": "HSE06, without phonons or spin–orbit coupling", "program": "our DFT code"}, "notes": ["Real 4f levels can lie within the gap, and absorb light below it.", "The remaining notes are on the crystal's structure and ground state.", "Tm is calculated as trivalent, with its 4f electrons held in the core, so their moment and levels are left out. Its PAW file is pslibrary's, regenerated with an added f projector that was set by agreement with VASP.", "Tm's empty 4f level may really lie below the conduction band, and narrow the gap."], "structure": {"cell": {"a": 7.14, "c": 12.774}, "sites": [["Na", "2b", 0, 0, 0], ["Ca", "2c", "1/3", "2/3", 0.25], ["Tm", "2d", "2/3", "1/3", 0.25], ["Br", "12i", 0.0136, 0.3556, 0.6263]], "relaxed_in": "r²SCAN+rVV10", "starting_structure": "a calculated one from the Alexandria database"}, "values": {"band_gap_eV": 5.46, "gap_type": "indirect", "valence_top_at": "Γ", "conduction_bottom_at": "M", "least_direct_gap_eV": 5.59, "least_direct_gap_at": "M"}, "ground_state": {"method": "r²SCAN+rVV10", "program": "our DFT code", "energy_above_hull_meV_per_atom": 0, "band_gap_eV": 4.72, "magnetic_order_without_4f_moments": "none"}, "notes_on_the_results": {"on_the_method": {"known_error": "In our tests on ten ionic halides to which it gave 4 to 6 eV, HSE06 was 1.1 to 2.6 eV narrower than the measured band gap."}}, "run_times": {"this_property": ["Our DFT code, HSE06 single point with band energies (18 atoms, 12 k-points, bands at 3 k-points): 1.9 min on 16 vCPUs (Intel Xeon)."]}}